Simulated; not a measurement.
{"formula": "Y2Pd3Si2", "space_group": "C2/m", "property": "electric field gradients and quadrupole couplings", "method": {"name": "r²SCAN", "program": "our DFT code", "known_error": "In our tests on 74 crystals, 83 quadrupole couplings of various elements lay typically 10% from the measured ones, and within 25% four times in five, though small ones can be far off."}, "notes": ["The gradients are for atoms at rest. Vzz is the tensor's principal value of largest size. A coupling is the size of eQVzz/h, for the isotope's tabulated quadrupole moment Q (Stone, IAEA, INDC(NDS)-0833, 2021). A site's number counts its element's sites in the structure's order."], "caution": "Some of these results are doubtful; see the notes after them.", "structure": {"cell": {"a": 10.268, "b": 3.89, "c": 6.963, "beta": 114.51}, "sites": [["Y", "4i", 0.3667, 0, 0.2318], ["Pd", "2a", 0, 0, 0], ["Pd", "4i", 0.13, 0, 0.435], ["Si", "4i", 0.3493, 0, 0.7805]], "relaxed_in": "r²SCAN", "starting_structure": "a calculated one from the Alexandria database"}, "values": {"sites": {"Y": {"Vzz_1e21_V_per_m2": 4.01, "asymmetry": 0.08}, "Pd1": {"Vzz_1e21_V_per_m2": 8.4, "asymmetry": 0.91, "Vzz_axis": "at 76° to its shortest bond (to Si)", "isotope": "105Pd", "quadrupole_coupling_size_MHz": 134, "highest_NQR_line_MHz": 36.0}, "Pd2": {"Vzz_1e21_V_per_m2": 3.01, "asymmetry": 0.6, "Vzz_axis": "along b", "isotope": "105Pd", "quadrupole_coupling_size_MHz": 48.1, "highest_NQR_line_MHz": 13.6}, "Si": {"Vzz_1e21_V_per_m2": -1.92, "asymmetry": 0.5}}}, "ground_state": {"method": "r²SCAN", "program": "our DFT code", "energy_above_hull_meV_per_atom": 77, "magnetic_order": "none"}, "notes_on_the_results": {"notes": ["By Löwdin's projections, Pd1's d orbitals hold 9.25 electrons, and dxy + dx²−y² − (dxz + dyz)/2 − dz² is −0.14, with z along the axis of Vzz; Pd2's d orbitals hold 9.27 electrons, and dxy + dx²−y² − (dxz + dyz)/2 − dz² is 0.00, with z along the axis of Vzz. These counts move charge from anions to cations, so they compare only between sites with like neighbours, and to about 0.03 electron. A positive imbalance makes Vzz more positive, but uneven p orbitals, which aren't counted, often outweigh it.", "The gradient at Pd1 and Pd2 is what is left of large parts that cancel. In our repeats of gradients over 0.3 × 10²¹ V/m² that passed our other checks, our DFT code's and VASP's sizes differed by over a quarter at 3 of 36 sites of Pd and 12 of 55 of Pt.", "At Y and Si, a coarser mesh of k-points may change the gradient by up to a quarter, or by 0.04 × 10²¹ V/m² where it is small.", "Where the asymmetry is near 1, Vzz's sign and axis say little."]}, "run_times": {"this_property": ["Our DFT code, r²SCAN single point with electric field gradients, 2 runs (7 atoms): 13 s (1,470 k-points) and 22 s (3,159 k-points) on 16 vCPUs (AMD EPYC).", "Our DFT code, r²SCAN single point (7 atoms, 756 k-points): 17 s on 16 vCPUs (AMD EPYC).", "Together these used 14 vCPU-minutes."]}}